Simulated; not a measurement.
{"formula": "Ag3VO4", "space_group": "C2/c", "property": "relaxed structure and ground state", "method": {"name": "revPBE", "program": "dft", "in_general": "The crystal is relaxed with density functional theory in a plane-wave PAW code, using revPBE, a GGA functional, with spin. DFT starts from a learned potential's guess (PET-MAD or PET-OMat) where that lies near the starting structure, and from the starting structure too where the guess goes far. A few collinear magnetic orders are tried wherever a moment survives, and the relaxation keeps the starting symmetry unless such an order lowers it. All this is at 0 K, for perfectly ordered crystals, without zero-point energy, spin–orbit coupling, a Hubbard U or long-range dispersion forces."}, "values": {"volume_Å3_per_atom": 16.77, "density_g_per_cm3": 5.43, "formation_energy_eV_per_atom": -1.049, "band_gap_eV": 1.3, "least_direct_gap_eV": 1.5, "magnetic_order": "none"}, "structure": {"cell": {"a": 11.092, "b": 5.294, "c": 10.363, "beta": 118.17}, "sites": [["Ag", "4a", 0, 0, 0], ["Ag", "8f", 0.2484, 0.4603, 0.1002], ["V", "4e", 0, 0.5786, 0.25], ["O", "8f", 0.1006, 0.3853, 0.3935], ["O", "8f", 0.1043, 0.2301, 0.7014]], "relaxed_in": "revPBE", "starting_structure": "a measured one from the Crystallography Open Database", "before_relaxation": {"space_group": "C2/c", "cell": {"a": 10.177, "b": 4.979, "c": 10.215, "beta": 115.69}, "sites": [["Ag", "4a", 0, 0, 0], ["Ag", "8f", 0.2398, 0.4592, 0.0977], ["V", "4e", 0, 0.5362, 0.25], ["O", "8f", 0.0936, 0.3343, 0.3973], ["O", "8f", 0.1185, 0.2639, 0.7107]]}}, "measured": ["Measured at 100 K: a = 10.177 Å, b = 4.979 Å, c = 10.215 Å and β = 115.69° (Cloet et al., Chemistry of Materials, 2012; COD 4001677). The relaxed volume is 15.0% larger. In the measured cell, the relaxed fractional coordinates put every atom within 0.28 Å of its measured place. One Ag atom's nearest neighbours in the measured crystal include O at 2.38 Å, and in the relaxed one those two lie 2.79 Å apart, while another O has come from 2.36 to 2.21 Å."], "notes_on_the_results": {"notes": ["Relaxed Ag₃VO₄: space group C2/c, 16 atoms in the primitive cell, 16.77 Å³ per atom, 5.43 g/cm³", "Neighbours: Ag1 has 4 O (2 at 2.21 and 2 at 2.79 Å, the nearest two 180° apart) [AgO₄ square, uneven bonds, angles 81 to 99°]. Ag2 has 4 O (2 at 2.15 to 2.18 and 2 at 2.79 to 2.82 Å, the nearest two 175° apart) and 1 Ag at 3.06 Å [AgO₄, with angles of 81 to 175°]. V has 4 O (2 at 1.71 and 2 at 1.78 Å) [VO₄ tetrahedron]. O1 has 1 V at 1.71 Å and 3 Ag (1 at 2.15 and 2 at 2.79 Å). O2 has 1 V at 1.78 Å and 3 Ag (1 at 2.18, 1 at 2.21 and 1 at 2.82 Å). The shortest Ag–V distance is 3.19 Å.", "Formation energy: −1.049 eV per atom, from fcc Ag (space group Fm-3m), bcc V (space group Im-3m) and O₂ molecules.", "Magnetism: no moments survive from a start with parallel spins.", "Band gap (revPBE): 1.30 eV, indirect, from a point near k = (0, 0.54, 0) to Γ. The least direct gap is 1.50 eV, at Γ. Here k is in the reciprocal axes of the conventional cell."]}, "run_times": {"this_calculation": ["revPBE single point, 2 runs (16 atoms): 15 s (50 k-points, spin-polarised) and 15 s (144 k-points) on 4 vCPUs (Intel Xeon).", "revPBE relaxation, 2 runs (16 atoms, 50 k-points): 11 s (2 steps) and 24 s (9 steps) on 4 vCPUs (Intel Xeon).", "revPBE single point with band energies (16 atoms, 50 k-points, bands at 89 k-points): 10 s on 16 vCPUs (Intel Xeon).", "revPBE single point with band energies (16 atoms, 50 k-points, bands at 14 k-points): 22 s on 4 vCPUs (Intel Xeon).", "Together these used 8.5 vCPU-minutes."]}}